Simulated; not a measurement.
{"formula": "NbPdGa", "space_group": "I4mm", "property": "relaxed structure and formation energy", "method": {"name": "r²SCAN", "program": "dft", "known_error": "On alloys and other crystals with few anions or none in our tests, it missed measured formation enthalpies by 0.05 eV per atom and volumes by 1.5% on average. Its competing phases and elements may have used any of our builds. Put on one zero, their energies agreed within 0.13 meV per atom in nine of ten, but about one magnetic run in fifty ended in another state."}, "notes": ["A learned potential took the relaxation's first steps, and DFT finished it. No distortion of lower symmetry was looked for, except any that an order of spins or orbitals brings, so the crystal may be unstable against one.", "The hull is built from a list of measured and predicted phases of these elements, in the same method. Most of those were relaxed by a learned potential and then loosely by DFT, which in a few left the potential's cell as it was.", "In our tests the cohesive energies of 22 transition metals missed by 0.4 eV per atom on average, and a compound carries its elements' errors in proportion.", "The states at the Fermi level are averaged over about 0.1 eV.", "The formation energy is relative to bcc Nb, fcc Pd (ferromagnetic in r²SCAN, unlike the real metal; the moments lower that metal by about 10 meV per Pd atom) and α-Ga.", "Our list of phases has no other structure of this formula, so none was compared."], "values": {"formation_energy_eV_per_atom": -0.474, "energy_above_hull_meV_per_atom": 52, "cohesive_energy_eV_per_atom": 4.93, "band_gap_eV": 0.0, "states_at_fermi_level_per_eV_per_atom": 0.4, "unenhanced_sommerfeld_coefficient_mJ_per_K2_per_mol_of_atoms": 0.94, "density_g_per_cm3": 9.61, "volume_Å3_per_atom": 15.5, "magnetic_order": "none", "dimensions_of_bonding": 3, "is_polar": true, "nearest_neighbours_Å": {"Pd–Ga": 2.61, "Nb–Ga": 2.78}, "neighbours": {"Nb": "4 Ga at 2.78 Å, 4 Pd at 2.88 Å and 4 Nb at 2.91 Å [cuboctahedron]", "Pd": "4 Ga at 2.61 Å, 4 Nb at 2.88 Å and 4 Pd at 2.91 Å [cuboctahedron]", "Ga": "4 Pd at 2.61 Å, 4 Nb at 2.78 Å and 4 Ga at 2.91 Å [cuboctahedron]"}, "lowest_mixture_of_other_formulas": [{"formula": "Nb3Ga2", "space_group": "P4/mbm", "share_of_atoms": 0.5, "formation_energy_eV_per_atom": -0.449, "structure_is_from": "the Materials Project"}, {"formula": "Pd2Ga", "space_group": "Pnma", "share_of_atoms": 0.4, "formation_energy_eV_per_atom": -0.645, "structure_is_from": "the Materials Project"}, {"formula": "NbPd2", "space_group": "Immm", "share_of_atoms": 0.1, "formation_energy_eV_per_atom": -0.436, "structure_is_from": "the Materials Project"}], "energy_above_that_mixture_meV_per_atom": 52}, "structure": {"cell": {"a": 2.907, "c": 11.008}, "sites": [["Nb", "2a", 0, 0, 0], ["Pd", "2a", 0, 0, 0.3168], ["Ga", "2a", 0, 0, 0.6704]], "relaxed_in": "r²SCAN", "before_relaxation": {"source": "a calculated one from the Alexandria database", "space_group": "I4mm", "cell": {"a": 2.941, "c": 11.038}, "sites": [["Nb", "2a", 0, 0, 0], ["Pd", "2a", 0, 0, 0.3177], ["Ga", "2a", 0, 0, 0.6698]]}}, "notes_on_the_results": {"notes": ["No lower state came from starting with parallel or opposed spins."]}, "run_times": {"relaxation_and_ground_state": ["The learned potential PET-MAD, first guess at the structure, which DFT may not use (3 atoms): 12 s on 4 vCPUs (AMD EPYC).", "r²SCAN single point, 8 runs: from 6 s (3 atoms, 243 k-points, spin-polarised) to 27 s (6 atoms, 400 k-points, spin-polarised, light settings) on 4 vCPUs (AMD EPYC), summing to 1.8 min.", "r²SCAN relaxation (3 atoms, 800 k-points, 6 steps): 12 s on 4 vCPUs (AMD EPYC).", "r²SCAN relaxation (3 atoms, 4,608 k-points, 5 steps): 10 s on 16 vCPUs (AMD EPYC).", "r²SCAN single point with band energies (3 atoms, 1,125 k-points, bands at 351 k-points): 14 s on 4 vCPUs (AMD EPYC).", "Together these used 12 vCPU-minutes."]}}